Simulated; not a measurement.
{"formula": "Fr2LiAmBr6", "space_group": "Fm-3m", "property": "relaxed structure and formation energy", "method": {"name": "r²SCAN+rVV10", "program": "dft", "known_error": "On compounds of Pa to Cm in our tests, with or without rVV10, it missed over 50 measured formation enthalpies by 0.07 to 0.08 eV per atom and 147 volumes by 2.2% on average."}, "notes": ["DFT took every step of the relaxation. No distortion of lower symmetry was looked for, except any that an order of spins or orbitals brings, so the crystal may be unstable against one.", "The values with spin–orbit coupling rest on a further run, with no atom moved and the spins started along c. All the others leave it out. With Pa to Cm we haven't tested the coupling's effect on the formation energy against measurement, and it can differ much between functionals and between programs.", "The hull is built from a list of measured and predicted phases of these elements, in the same method. Most of those were relaxed by a learned potential and then loosely by DFT, which in a few left the potential's cell as it was.", "The density takes Am's mass number as 243.", "Our list of phases has no other structure of this formula, so none was compared.", "Nearly all the compounds of Am and Fr from which the hull is built are copies of like elements' compounds, so a missing competing phase is likelier than usual.", "A partly filled 5f shell has several states in r²SCAN, and a calculation can end in one that is up to 0.1 eV per atom above the lowest, with another gap and another ranking of the magnetic orders. In our tests against measurement, r²SCAN bound trivalent americium too weakly, by about 0.8 eV for each Am atom, and tetravalent by 0.4. So it can make americium divalent where it really isn't.", "The moments on americium are the spins alone, without the orbital moment. In trivalent americium, the usual kind, the orbital moment cancels the spin, so americium may really have no moment.", "Francium and americium have no stable isotopes, so this crystal is radioactive.", "r²SCAN+rVV10 can choose the wrong magnetic order, or give one to a crystal that really has none."], "caution": "Some of these results are doubtful; see the notes after them.", "structure": {"cell": {"a": 11.124}, "sites": [["Fr", "8c", 0.25, 0.25, 0.25], ["Li", "4a", 0, 0, 0], ["Am", "4b", 0.5, 0.5, 0.5], ["Br", "24e", 0.2444, 0, 0]], "relaxed_in": "r²SCAN+rVV10", "before_relaxation": {"source": "a guess, made by putting other elements into another crystal's structure, with its cell estimated from like compounds, by learned potentials and a fit to DFT's volumes", "space_group": "Fm-3m", "cell": {"a": 11.283}, "sites": [["Fr", "8c", 0.25, 0.25, 0.25], ["Li", "4a", 0, 0, 0], ["Am", "4b", 0.5, 0.5, 0.5], ["Br", "24e", 0.2443, 0, 0]]}}, "values": {"formation_energy_eV_per_atom": -1.939, "energy_above_hull_meV_per_atom": 0, "band_gap_eV": 0.42, "gap_is_direct": false, "least_direct_gap_eV": 0.48, "density_g_per_cm3": 5.67, "volume_Å3_per_atom": 34.41, "magnetic_order": "ferromagnetic", "kind_of_order_is_decided_in_this_method": false, "net_moment_μB_per_formula_unit": 6.0, "formation_energy_with_spin_orbit_eV_per_atom": -1.948, "band_gap_with_spin_orbit_eV": 0.34, "dimensions_of_bonding": 3, "is_polar": false, "nearest_neighbours_Å": {"Li–Br": 2.72, "Am–Br": 2.84, "Fr–Br": 3.93}, "neighbours": {"Fr": "12 Br at 3.93 Å [FrBr₁₂ cuboctahedron]", "Li": "6 Br at 2.72 Å [LiBr₆ octahedron]", "Am": "6 Br at 2.84 Å [AmBr₆ octahedron]", "Br": "1 Li at 2.72 Å, 1 Am at 2.84 Å and 4 Fr at 3.93 Å"}, "lowest_mixture_of_other_formulas": [{"formula": "Fr2AmBr5", "space_group": "Pnma", "share_of_atoms": 0.8, "formation_energy_eV_per_atom": -1.964, "structure_is_by_analogy": true}, {"formula": "LiBr", "space_group": "Fm-3m", "share_of_atoms": 0.2, "formation_energy_eV_per_atom": -1.736, "structure_is_from": "the Materials Project"}], "energy_above_that_mixture_meV_per_atom": -21}, "notes_on_the_results": {"notes": ["Opposed spins lay about as low or lower in the rougher runs, and that order may not have been relaxed in the structure by which parallel spins then gained, so the kind of order isn't decided.", "Through its 6 Br, Li shares corners with 6 Am. Through its 6 Br, Am shares corners with 6 Li. That count leaves out Fr.", "The formation energy is relative to bcc Fr (a calculated form, as the solid has never been made), bcc Li, double hcp Am (antiferromagnetic in r²SCAN+rVV10, unlike the real metal) and solid Br₂.", "The relaxed crystal is itself among the listed phases, one built by analogy with a form of Cs₂LiNdBr₆.", "A distortion to a lower symmetry strains the crystal by up to 0.9% and shifts atoms by up to 0.02 Å, which is averaged out in the structure that is given.", "Both edges of the gap belong to the majority spin. The least direct gap within one spin lies at L. r²SCAN puts the filled 5f levels of americium too high and the empty ones too low, so the real gap may be much wider than r²SCAN's, as it was by 1.5 to 2 eV in our tests of three dioxides.", "Spin–orbit coupling changes the gap by at most a third, and on average narrows the direct gaps by under a third of the least one, so the bands are taken not to be inverted by it."]}, "run_times": {"relaxation_and_ground_state": ["r²SCAN+rVV10 single point, 8 runs (10 atoms, spin-polarised): from 46 s to 1.7 min (both of those: 4×4×4 k-mesh, light settings) on 4 vCPUs (Intel Xeon), summing to 8.8 min.", "r²SCAN+rVV10 single point, 11 runs (spin-polarised): from 26 s (10 atoms, 5×5×5 k-mesh) to 11 min (20 atoms, 196 k-points) on 16 vCPUs, summing to 29 min.", "r²SCAN+rVV10 relaxation, 5 runs (spin-polarised): from 52 s (10 atoms, 4×4×4 k-mesh, 6 steps) to 15 min (20 atoms, 32 k-points, 5 steps) on 16 vCPUs, summing to 27 min.", "r²SCAN+rVV10 relaxation (20 atoms, 196 k-points, spin-polarised, 2 steps): 10 min on 32 vCPUs (Intel Xeon).", "r²SCAN+rVV10 single point with band energies, 3 runs (10 atoms, 5×5×5 k-mesh, spin-polarised): from 24 s (bands at 7 k-points) to 76 s (bands at 28 k-points) on 16 vCPUs (Intel Xeon), summing to 2.5 min.", "r²SCAN+rVV10 single point with band energies (10 atoms, 50 k-points, bands at 11 k-points, spin-polarised): 2.0 min on 4 vCPUs (Intel Xeon).", "r²SCAN+rVV10+SOC single point with band energies, 2 runs (10 atoms, 50 k-points): 2.9 min (bands at 11 k-points) and 8.7 min (with a search for the band edges over many further k-points) on 16 vCPUs (Intel Xeon).", "Together these used 25 vCPU-hours."]}}